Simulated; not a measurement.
{"formula": "TaVB4", "space_group": "P6/mmm", "property": "plasma frequency and Fermi velocity", "method": {"name": "r²SCAN", "program": "The DFT code and BoltzTraP2 26.3.1", "known_error": "In our tests on 28 metals, its plasma frequencies missed the measured ones by 13% in the median and were mostly too high, most of all in the magnets Fe and FeSn, at 1.7 and 2.6 times the measured."}, "notes": ["BoltzTraP2 interpolated the bands from 340 irreducible k-points. The sums over the Fermi surface are at 300 K, without spin–orbit coupling. The plasma frequency is Drude's, unscreened. All electrons are taken to have one mean free path λ, which isn't calculated. Correlations that make electrons heavier are left out.", "These are the figures of the magnetic order that is given, and can change much with that order."], "caution": "The crystal's structure or ground state is in some doubt; see the notes after the results.", "values": {"plasma_frequency_eV": 5.37, "rms_fermi_velocity_1e5_m_per_s": 5.06, "resistivity_times_mean_free_path_1e-16_ohm_m2": 9.55, "lowest_plasma_frequency_eV": 5.23, "highest_plasma_frequency_eV": 5.43, "resistivity_times_mean_free_path_along_best_axis_1e-16_ohm_m2": 9.34, "resistivity_times_mean_free_path_along_worst_axis_1e-16_ohm_m2": 9.66}, "structure": {"cell": {"a": 3.044, "c": 6.346}, "sites": [["Ta", "1a", 0, 0, 0], ["V", "1b", 0, 0, 0.5], ["B", "4h", "1/3", "2/3", 0.2622]], "relaxed_in": "r²SCAN", "starting_structure": "a calculated one from the Materials Project"}, "ground_state": {"method": "r²SCAN", "program": "dft", "energy_above_hull_meV_per_atom": 35, "magnetic_order": "antiferromagnetic"}, "notes_on_the_results": {"notes": ["The plasma frequency is 5.43 eV in the ab plane and 5.23 along c, with a root mean square of 5.37. On their own k-mesh, these sums have 0.37 states per eV and atom at the Fermi level.", "The resistivity times λ is 9.66 × 10⁻¹⁶ Ω m² in the ab plane and 9.34 along c, with a harmonic mean of 9.55.", "The remaining notes are on the crystal's structure and ground state.", "Only some starts reach its moments, and DFT often gives such a metal moments that the real one lacks, so this one's may not be real."]}, "run_times": {"this_property": ["r²SCAN single point with band energies, 3 runs (12 atoms, 1,024 k-points, spin-polarised): from 16 s (bands at 138 k-points) to 20 s (bands at 320 k-points) on 16 vCPUs (AMD EPYC), summing to 52 s.", "BoltzTraP2, band interpolation and Boltzmann transport, 2 runs (12 atoms): 11 s (10 bands, 138 irreducible k-points) and 16 s (12 bands, 340 irreducible k-points) on 4 vCPUs (AMD EPYC).", "Together these used 16 vCPU-minutes."]}}